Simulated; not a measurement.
{"formula": "PbY2CdO6", "space_group": "R3", "property": "spin–orbit splittings at the band edges", "method": {"name": "r²SCAN with spin–orbit coupling", "program": "dft", "known_error": "In our tests on 11 semiconductors with no atom heavier than tellurium, r²SCAN's split-off energies were typically 5% under the measured ones (in Carrier and Wei, arXiv:cond-mat/0403409), while its gaps are usually too narrow, and its spin splittings have had only one test against measurement (Sakano et al., arXiv:1205.3005)."}, "notes": ["The bands, and so the gap, were made self-consistent with spin–orbit coupling, with no atom moved.", "Coordinates of k are in the reciprocal axes of the conventional cell.", "The remaining notes are on the crystal's structure and ground state.", "The gap of an oxide of Zn, Cd, In or tetravalent Sn in r²SCAN is often half the real one."], "structure": {"cell": {"a": 5.735, "c": 15.122}, "sites": [["Pb", "3a", 0, 0, 0], ["Y", "3a", 0, 0, 0.2118], ["Y", "3a", 0, 0, 0.7104], ["Cd", "3a", 0, 0, 0.4894], ["O", "9b", 0.0133, 0.3106, 0.6061], ["O", "9b", 0.0502, 0.6729, 0.7694]], "relaxed_in": "r²SCAN", "starting_structure": "a calculated one from the Alexandria database"}, "values": {"r²SCAN_gap_without_the_coupling_eV": 1.97, "r²SCAN_gap_with_the_coupling_eV": 1.97, "valence_top_at": "near k = (0, 0, 0.13)", "conduction_bottom_at": "Γ", "valence_spin_splitting_meV": 18, "valence_spin_splitting_coefficient_α_eV_Å": 0.23, "conduction_spin_splitting_meV": 0, "conduction_spin_splitting_coefficient_α_eV_Å": "under 0.05"}, "ground_state": {"method": "r²SCAN", "program": "dft", "energy_above_hull_meV_per_atom": 38, "magnetic_order": "none"}, "notes_on_the_results": {"notes": ["Without the coupling, neither edge is a threefold level that lies clear of the other bands, so no split-off energy is given.", "Spins at the valence edge: the band's two branches lie 18 meV apart. The edge lies 0.052 Å⁻¹ from Γ, where time reversal makes them meet, and 7.1 meV higher than the band there. Near Γ they part by 2αk, with a linear coefficient α of 0.23 eV Å along [0 0 1] and next to nothing across it. The spins keep mostly to one axis, along [0 0 1]. Their component along it makes up 100% of their squared length, with each direction of k weighted by its splitting squared. Rashba's pattern makes up 0% of the spins' squared length, with the same weights.", "Spins at the conduction edge: the band's two branches lie within 1 meV of each other. Near Γ they have no splitting that is linear in k, or one with a coefficient under 0.05 eV Å. The fit gives about 0.020, which is too small to be resolved here."]}, "run_times": {"this_property": ["r²SCAN+SOC single point with band energies (10 atoms, 4×4×4 k-mesh, with a search for the band edges over many further k-points): 31 s on 16 vCPUs (Intel Xeon)."]}}